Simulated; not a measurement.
{"formula": "KSi2P3", "space_group": "C2/c", "property": "relaxed structure and ground state", "method": {"name": "vdW-DF2", "program": "VASP 6.6.1", "in_general": "The crystal is relaxed with density functional theory in VASP, a plane-wave PAW code, using vdW-DF2, a nonlocal van der Waals functional, with spin. DFT starts from a learned potential's guess (PET-MAD or PET-OMat) where that lies near the starting structure, and from the starting structure too where the guess goes far. A few collinear magnetic orders are tried wherever a moment survives, and the relaxation keeps the starting symmetry unless such an order lowers it. All this is at 0 K, for perfectly ordered crystals, without zero-point energy, spin–orbit coupling or a Hubbard U. VASP gives the energies, forces and stresses, and our own optimiser moves the atoms and the cell, with the stress corrected for the finite cutoff."}, "structure": {"cell": {"a": 10.411, "b": 10.41, "c": 21.403, "beta": 96.98}, "sites": [["K", "8f", 0.079, 0.1879, 0.0674], ["K", "8f", 0.1703, 0.4372, 0.4324], ["Si", "4e", 0, 0.0605, 0.25], ["Si", "4e", 0, 0.5646, 0.25], ["Si", "8f", 0.0313, 0.1875, 0.8753], ["Si", "8f", 0.2188, 0.4375, 0.6253], ["Si", "8f", 0.2479, 0.1875, 0.75], ["P", "8f", 0.0783, 0.3128, 0.5622], ["P", "8f", 0.1021, 0.4311, 0.1842], ["P", "8f", 0.1149, 0.0557, 0.6828], ["P", "8f", 0.135, 0.194, 0.3158], ["P", "8f", 0.1486, 0.3192, 0.8172], ["P", "8f", 0.1723, 0.0622, 0.9379]], "relaxed_in": "vdW-DF2", "starting_structure": "a measured one from the Crystallography Open Database", "before_relaxation": {"space_group": "C2/c", "cell": {"a": 10.133, "b": 10.138, "c": 21.118, "beta": 96.88}, "sites": [["K", "8f", 0.079, 0.1879, 0.067], ["K", "8f", 0.1706, 0.4373, 0.433], ["Si", "4e", 0, 0.061, 0.25], ["Si", "4e", 0, 0.564, 0.25], ["Si", "8f", 0.031, 0.1875, 0.8736], ["Si", "8f", 0.2192, 0.4375, 0.6266], ["Si", "8f", 0.2484, 0.1877, 0.75], ["P", "8f", 0.0787, 0.3125, 0.5639], ["P", "8f", 0.1013, 0.4301, 0.1847], ["P", "8f", 0.1156, 0.0556, 0.6838], ["P", "8f", 0.134, 0.1953, 0.3153], ["P", "8f", 0.1488, 0.3195, 0.8164], ["P", "8f", 0.1718, 0.0623, 0.9361]]}}, "values": {"volume_Å3_per_atom": 23.98, "density_g_per_cm3": 2.17, "formation_energy_eV_per_atom": -0.402, "band_gap_eV": 1.21, "least_direct_gap_eV": 1.28, "magnetic_order": "none"}, "measured": ["Measured at an unlisted temperature: a = 10.133 Å, b = 10.138 Å, c = 21.118 Å and β = 96.88° (Feng et al., Journal of Solid State Chemistry, 2013; COD 1562574). The relaxed volume is 6.9% larger. In the measured cell, the relaxed fractional coordinates put every atom within 0.04 Å of its measured place."], "notes_on_the_results": {"notes": ["Relaxed KSi₂P₃: space group C2/c, 48 atoms in the primitive cell, 23.98 Å³ per atom, 2.17 g/cm³", "Neighbours: K1 and K2 have 8 P at 3.31 to 3.68 Å and 2 K at 3.67 to 3.69 Å. Si1, Si2 and Si5 have 4 P at 2.32 to 2.33 Å [SiP₄ tetrahedron, angles 105 to 117°]. Si3 and Si4 have 4 P at 2.27 to 2.31 Å [SiP₄ tetrahedron, angles 108 to 115°]. P1 and P6 have 2 Si at 2.27 Å (108° apart) and 4 K at 3.31 to 3.68 Å. P2, P3, P4 and P5 have 3 Si at 2.30 to 2.33 Å and 2 K at 3.52 to 3.55 Å. The shortest Si–Si distance is 3.65 Å.", "Formation energy: −0.402 eV per atom, from bcc K (space group Im-3m), Si (space group Fd-3m) and black P (space group Cmce; measured enthalpies usually start from red P or else from white P, which lies higher).", "Magnetism: no moments survive from a start with parallel spins.", "Band gap (vdW-DF2): 1.21 eV, indirect, from a point near k = (0.33, 0.33, 0) to Γ. At their nearest, the two edges' k-points lie 0.29 Å⁻¹ apart. The least direct gap is 1.28 eV, at a point near k = (0, 0.04, 0). Here k is in the reciprocal axes of the conventional cell."]}, "run_times": {"this_calculation": ["The learned potential PET-MAD, first guess at the structure, which DFT may not use (48 atoms): 13 s on 4 vCPUs (AMD EPYC).", "VASP, vdW-DF2 single point, 2 runs (48 atoms): 3.2 min (9 k-points, spin-polarised, light settings) and 4.3 min (18 k-points) on 32 vCPUs (Intel Xeon).", "The learned potential PET-OMat, finite-difference Hessian to precondition DFT's relaxation (48 atoms): 15 s on 4 vCPUs (Intel Xeon).", "VASP, vdW-DF2 relaxation (48 atoms, 9 k-points, 5 steps): 11 min on 32 vCPUs (Intel Xeon).", "VASP, vdW-DF2 single point with band energies (48 atoms, 9 k-points, bands at 136 k-points): 25 min on 32 vCPUs (AMD EPYC).", "Together these used 23 vCPU-hours."]}}